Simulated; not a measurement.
{"formula": "Ba2Zn2As2O", "space_group": "P6_3/mmc", "property": "refractive index and optical absorption", "method": {"name": "r²SCAN by independent particles, moved to HSE06's gap, without excitons, local fields, phonons or spin–orbit coupling", "program": "dft", "known_error": "In our tests on 54 crystals with direct gaps over 1.2 eV, it missed the refractive index measured below the gap by 3% on average, while Abbe numbers were about a quarter too high, and absorption near the edge was often only half the measured."}, "notes": ["The onsets share the error of HSE06's gap. In our tests on 150 semiconductors to which it gave 1 to 4 eV, HSE06 missed the measured gap by 0.3 eV on average, and was up to about 1 eV too narrow in ionic ones.", "The remaining notes are on the crystal's structure and ground state.", "The gap of an oxide of Zn, Cd, In or tetravalent Sn in r²SCAN is often half the real one."], "caution": "Some of these results are doubtful; see the notes after them.", "structure": {"cell": {"a": 4.395, "c": 19.473}, "sites": [["Ba", "2a", 0, 0, 0], ["Ba", "2b", 0, 0, 0.25], ["Zn", "4f", "1/3", "2/3", 0.1437], ["As", "4f", "1/3", "2/3", 0.6113], ["O", "2c", "1/3", "2/3", 0.25]], "relaxed_in": "r²SCAN", "starting_structure": "a calculated one from the Open Quantum Materials Database"}, "values": {"refractive_index_at_long_wavelengths": 3.02, "electronic_permittivity": 9.11, "refractive_index_at_589_nm": 3.53, "refractive_index_at_589_nm_by_polarisation": {"across c": 3.83, "along c": 2.88}, "birefringence_at_long_wavelengths": 0.602, "birefringence_at_589_nm": 0.95, "abbe_number": null, "onset_of_direct_absorption_at_1_per_μm_eV": 1.24, "onset_above_band_gap_eV": 0.03, "onset_of_direct_absorption_at_10_per_μm_eV": 2.18, "direct_absorption_at_589_nm_per_μm": 8.7, "efficiency_of_an_ideal_solar_cell_0.5_μm_thick_by_direct_absorption_percent": 31.7}, "ground_state": {"method": "r²SCAN", "program": "dft", "energy_above_hull_meV_per_atom": 0, "magnetic_order": "none"}, "notes_on_the_results": {"notes": ["Every transition is moved up by 0.35 eV, which makes the least direct gap 1.21 eV, as in HSE06. That is also its band gap.", "The transition across r²SCAN's least direct gap, at Γ, is allowed: its Kane energy 2|p|²/m is 9.92 eV, as a mean over polarisations (15 across c and 0.00 along c). That is summed over the 2 transitions within about 0.03 eV of the lowest.", "Some polarisation reaches 1 per μm at 1.23 eV, and at 1.71 eV all of them do, a spread of 0.48 eV. By axis, it is first reached at 1.23 eV across c and 1.71 eV along c.", "Up to 8 eV, the mean ε₂, smoothed by 0.1 eV, has peaks of 11 at 2.9 eV, 10 at 3.6 eV and 10 at 5.2 eV.", "Light of 589 nm lies above the direct gap, so the index there is the real part of a complex one, which we haven't tested and which can change fast with the wavelength. The mean index rises by 0.5076 from 656 to 486 nm, for an Abbe number of 5.0, which doesn't count, since the crystal absorbs at or near those wavelengths.", "Sunlight (AM1.5G) offers 39.3 mA/cm² above the band gap of 1.21 eV, of which a film 500 nm thick on a mirror, with no reflection at its front, absorbs 37.5. With only the radiative loss of a perfect absorber with that gap, a film's efficiency would be 31.7%.", "Spin–orbit coupling, which is left out, narrows the band gap by 0.09 eV, and may move the onsets by as much."]}, "run_times": {"this_property": ["HSE06 single point (14 atoms, 72 k-points): 26 s on 16 vCPUs (AMD EPYC).", "r²SCAN single point with independent-particle optics, 2 runs (14 atoms, 128 k-points): 27 s (1 k-point for the optics, 41 empty bands) and 12 min (81 empty bands, k·p interpolation between the k-points) on 4 vCPUs (AMD EPYC).", "Together these used 56 vCPU-minutes."]}}